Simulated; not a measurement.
{"property": "adsorption energy", "adsorbate": "AcOH", "adsorbate_name": "acetic acid", "adsorbate_formula": "C2H4O2", "surface": "Ru(0001), with a quarter layer of O in hcp hollows (2×2)", "series": ["Adsorption of the carboxylic acids, RCOOH, on Ru(0001), with a quarter layer of O in hcp hollows (2×2), changing the group R", "Adsorption of AcOH on metals with adsorbed O, changing the metal, with its usual cover of O", "Adsorption of AcOH on the metals, nitrides and oxides that meet in selective deposition, changing the surface", "Adsorption of AcOH on Ru(0001), changing how the surface is ended"], "definition": "The energy of the slab with one adsorbate, less those of the relaxed clean slab and the free adsorbate, so that a negative one means binding. It has no zero-point, thermal or spin–orbit term.", "method": "Plane-wave PAW DFT, with a dipole correction and Gaussian smearing of 0.2 eV, extrapolated to none. r²SCAN+rVV10 relaxed the slabs at a cutoff of 570 eV with a shifted 2×2 mesh, and their energies are single points with a shifted 3×3 mesh. rev-vdW-DF2 and vdW-DF2 each relaxed the lowest structure and its references again, with no search of its own (so a looser form may be lower in it) and with the slab scaled to its own lattice, at 510 eV (570 for vdW-DF2). The free adsorbate is in a box, at Γ with 0.01 eV of smearing. The DFT code's cutoffs are the middle of a smooth edge, and its single points have its search for lower electronic states. The slab's runs have no spin.", "slab": "The slab was cut from the bulk crystal, with 4 atomic layers. The lowest 2 are held at the bulk's places. Its cell has 64 Ru and 4 O, and one adsorbate on one side, which is 0.99 per nm².", "search": "The learned potential PET-MAD with D3 and another learned potential proposed poses from 240 starts and 48 further moves. DFT took a few steps in 9 trials, and went on to relax 4. The search was for the whole molecule, and didn't look for its reactions, whose products may lie much lower. Starts were put in contact, so a barrier may lie between the gas and a structure here.", "known_errors": "This sort of face wasn't checked against measurements. On others r²SCAN+rVV10 mostly bound small adsorbates too strongly, with mean errors of 23% for atoms, radicals and CO on bare metals, 31% for other molecules there and 41% on bare conducting compounds. Against the RPA on its own structures, on Cu, Ru, Mo and TiN, r²SCAN+rVV10 bound molecules more strongly by 0.42 eV on average (44%, in 38 cases), and atoms and radicals by 0.45 eV (12%, in 17). rev-vdW-DF2 did so by 21% and 13%. In 70 random cases, two searches that were at least as thorough as this one differed by over 0.05 eV in five (by up to 1.2 eV, or about 50%), and in a sixth only one of them found a minimum with the molecule whole. So a lower structure is missed in a few per cent or more. In 25 cases, 1.3 to 2 times the area moved the energy by 0.02 eV on average (1%), and 0.19 at most. On ten metallic faces two more held layers moved CO's and O's energies by 0.06 eV on average (2%), and by 0.13 at most.", "adsorption_energy_eV": {"r²SCAN+rVV10": -1.38, "rev-vdW-DF2": -1.18, "vdW-DF2": -0.97}, "agreement": "The 3 functionals agree on the sign. They span 0.41 eV, or 30% of r²SCAN+rVV10's value.", "log10_of_the_desorption_rate_per_s": {"about": "Only an estimate, which takes the binding energy for the barrier. Its prefactor of 1e16 per second is assumed, and could be off by two or three powers of ten. Each 0.1 eV of error in the energy is about another, and r²SCAN+rVV10 mostly binds too strongly, so the true rate is probably higher, and may lie outside the range. A reaction may come first.", "150 °C": {"r²SCAN+rVV10": 0, "range_over_the_functionals": [0, 4]}, "300 °C": {"r²SCAN+rVV10": 4, "range_over_the_functionals": [4, 7]}}, "in_r²SCAN+rVV10": {"geometry": {"about": "A bond here is a distance within 0.4 Å of the sum of two covalent radii, or 0.3 Å with H.", "binding": "1 of its O is bonded to 1 Ru of the surface. It donates 1 hydrogen bond.", "bonds_to_the_surface": {"adsorbate O (which had bonds to 1 C) to surface Ru": {"ang": [2.13], "bond_index_ICOBI": [0.26]}}, "hydrogen_bonds_ang": [{"adsorbate O–H···O": 1.59}], "height_of_its_lowest_O_over_the_outermost_O_ang": 0.93, "its_most_changed_bonds_free_and_adsorbed_ang": {"C–O": [[1.356, 1.304], [1.203, 1.236]], "O–H": [[0.968, 1.006]], "C–H": [[1.085, 1.093], [1.09, 1.087], [1.091, 1.088]]}, "largest_move_in_the_slab_but_for_H_ang": {"O": 0.06}, "shortest_distance_to_its_periodic_images_ang": 7.86}, "parts_of_the_energy_eV": {"straining_the_slab": 0.06, "straining_the_adsorbate": 0.18, "joining_the_two_in_those_shapes": -1.62}, "rVV10's_term_within_the_whole_eV": -0.32, "bader_charges_e": {"net_on_the_adsorbate's_atoms": 0.04, "at_its_closest_bonds_before_and_after": {"adsorbate O (which had bonds to 1 C)": [-1.23, -1.24], "surface Ru": [-0.01, 0.19]}}, "dipole_of_the_free_adsorbate_debye": 1.77, "work_function_clean_and_covered_eV": [5.29, 4.37], "d_band_centre_of_the_clean_site_from_the_fermi_level_eV": {"Ru": -1.64}, "structure": {"about": "In Å, from the slab's nearest atom, with z along the outward normal.", "cell_ang": [[10.788, 0.0, 0.0], [-5.394, 9.343, 0.0], [0.0, 0.0, 28.0]], "adsorbate": ["C -3.12 1.66 3.24", "C -2.39 1.33 1.99", "O -2.86 1.65 0.89", "O -1.27 0.68 2.16", "H -2.43 1.83 4.06", "H -3.75 0.80 3.50", "H -3.76 2.52 3.08", "H -0.80 0.43 1.31"], "nearest_atoms_of_the_slab": ["O 0.00 0.00 0.00", "Ru -2.67 1.54 -1.23", "Ru -1.40 -0.85 -1.20", "Ru 0.03 1.64 -1.20", "O -5.37 -0.02 -0.05", "O -2.67 4.65 -0.05", "Ru -5.39 1.63 -1.19", "Ru -4.11 3.85 -1.19", "Ru -3.95 -0.85 -1.18", "Ru -1.24 3.84 -1.18", "Ru 1.45 -0.84 -1.17"]}}, "as_the_other_functionals_relaxed_it": {"rev-vdW-DF2": {"lattice_longer_by_percent": 0.5, "bond_from_its_O_to_Ru_ang": 2.13}, "vdW-DF2": {"lattice_longer_by_percent": 3.6, "bond_from_its_O_to_Ru_ang": 2.24}}, "orbital_levels_from_the_vacuum_eV": {"about": "An empty level within 1.2 eV of the vacuum is left out.", "r²SCAN+rVV10": {"free_adsorbate": {"highest_filled": -6.82}}}, "runs_below": "They are those on the slab with its adsorbate, and any that ran out of memory. The references' had like inputs, and are left out with their warnings. The first steps were stopped after six on purpose, which the DFT code can call a failure.", "run_times": ["relaxations with a learned potential, and not DFT (76 atoms): 29 s on one shared H100.", "search for poses with the learned potential PET-MAD-S 1.6.0 and D3 (76 atoms): 1,004 s on 16 vCPUs (AMD EPYC).", "r²SCAN+rVV10 first steps from several poses in the DFT code, 3 runs (76 atoms): 373 to 747 s each on 8 vCPUs (AMD EPYC, Intel Xeon).", "r²SCAN+rVV10 relaxation, 4 runs (76 atoms): 64 to 405 s each on 8 vCPUs (AMD EPYC, Intel Xeon).", "r²SCAN+rVV10 single point, 3 runs (76 atoms): 278 to 526 s each on 8 vCPUs (AMD EPYC).", "rev-vdW-DF2 relaxation (76 atoms): 343 s on 8 vCPUs (AMD EPYC).", "rev-vdW-DF2 single point (76 atoms): 100 s on 8 vCPUs (AMD EPYC).", "vdW-DF2 relaxation (76 atoms): 455 s on 8 vCPUs (AMD EPYC).", "vdW-DF2 single point (76 atoms): 94 s on 8 vCPUs (AMD EPYC)."]}